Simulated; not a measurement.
{"formula": "BaCaAu2P2", "space_group": "P-3m1", "property": "orbital make-up of the electronic states", "method": {"name": "r²SCAN, with Löwdin's projections of the states", "program": "our DFT code", "known_error": "In our tests on 61 crystals, our DFT code and VASP agreed within 0.05 eV on a centre and 1 point on a share nine times in ten, but another choice of orbitals often changes a share by 10 to 60% of itself, and typically moves a centre by 0.1 eV, or by 0.3 for an early metal's d and 0.7 for a metal's p."}, "notes": ["Our DFT code projects the states on free atoms' orbitals, made orthogonal by Löwdin's method, and our own script averages over energy, so counts and shares are approximate.", "A shell's centre is the mean energy of the middle 80% of its filled states, over all its element's atoms, and its marks are the means around their 10% and 90% points. Its count includes its share of the bonds, so a formally empty shell has one too.", "Energies are from the Fermi level, and states are counted down to −12 eV, or −17 for Ba 5p and P 3p. A shell may have gaps between its marks, so its centre is a mean and needn't be a level. Weight in a distant band can pull a mark far out, and the centre too.", "Densities of states are of both spins, and are converged to about 5%, except beside narrow peaks and in dips. Those at the Fermi level are averaged over about 0.1 eV, so beside a steep edge they take in its tail.", "The rest of the states lies in shells that aren't named, such as most elements' outer s, or in no orbital, as between the atoms. Most metals' empty p shells aren't projected on, so their neighbours' counts and shares take in part of that weight.", "The empty d shells of Ba and Ca are projected on for the shares, and not for the counts.", "The d shells of Ba and Ca are wide enough to take in part of the neighbours' states, so their weight at the Fermi level can be too high.", "These states are calculated without spin–orbit coupling, which would split Au 5d and Ba 5p."], "values": {"filled_shells": {"Ba 5p": {"electrons_per_atom": 6.0, "centre_eV": -14.24, "lower_mark_eV": -14.5, "upper_mark_eV": -13.2}, "Au 5d": {"electrons_per_atom": 9.7, "centre_eV": -5.55, "lower_mark_eV": -6.7, "upper_mark_eV": -3.9}, "P 3p": {"electrons_per_atom": 4.5, "centre_eV": -3.55, "lower_mark_eV": -6.8, "upper_mark_eV": -1.5}}, "states_at_the_fermi_level_per_eV_per_atom": 0.08, "mean_states_per_eV_per_atom_in_ranges_from_the_fermi_level": {"−1.5 to 0 eV": 0.13, "−0.3 to 0 eV": 0.037, "0 to 0.3 eV": 0.19, "0 to 1.5 eV": 0.44}, "shares_at_the_fermi_level_percent": {"Ba 5d": 49, "P 3p": 19, "Au 5d": 8, "Ca 3d": 5, "the rest": 19}, "states_at_the_fermi_level_per_eV_per_atom_of_its_element": {"Ba 5d": 0.24, "Ca 3d": 0.025, "Au 5d": 0.018, "P 3p": 0.047}}, "structure": {"cell": {"a": 4.346, "c": 8.486}, "sites": [["Ba", "1a", 0, 0, 0], ["Ca", "1b", 0, 0, 0.5], ["Au", "2d", "1/3", "2/3", 0.2792], ["P", "2d", "1/3", "2/3", 0.7315]], "relaxed_in": "r²SCAN", "starting_structure": "a calculated one from the Open Quantum Materials Database"}, "ground_state": {"method": "r²SCAN", "program": "our DFT code", "energy_above_hull_meV_per_atom": 0, "magnetic_order": "none"}, "notes_on_the_results": {"notes": ["Within 1.5 eV of the Fermi level the density of states, per eV and atom and averaged over about 0.1 eV, is highest (0.81) at +0.85 eV. It stays above half of that from +0.48 to +1.18 eV. Within 1.5 eV of the Fermi level it is lowest (0.035) at −0.20 eV."]}, "run_times": {"this_property": ["Our DFT code, r²SCAN single point with density of states, 2 runs (6 atoms, 500 k-points, 2,592-point k-mesh for the density of states): 11 to 12 s each on 16 vCPUs (AMD EPYC).", "Of these, the runs added for the analysis of the shells (methods run: r²SCAN) used 2.9 vCPU-minutes.", "Of these, the runs added for the analysis of the Fermi level (methods run: r²SCAN) used 3.2 vCPU-minutes.", "A calculation may also rest on runs that weren't added for it."]}}